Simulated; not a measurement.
{"formula": "BaSrLaBiO6", "space_group": "P-1", "property": "surface energy and band edges", "of": {"face": "(0 1 0)", "terminations": ["O, with O at 0.20 Å and O at 1.14 Å beneath it as cut", "O, with O at 0.14 Å and Sr at 1.11 Å beneath it as cut"]}, "method": {"name": "r²SCAN on a slab, with HSE06 for the band edges that are marked so", "program": "dft", "known_error": "In our tests on ten faces, ionisation energies were on average 0.4 eV off in HSE06 and 0.8 in r²SCAN, and up to 1.1 and 1.7 too low (MgO), and seven faces' affinities 0.3 and 0.4 eV off on average, and up to 0.9 and 1.2; the surface energy is untested."}, "notes": ["The band edges are the crystal's own, and leave out the face's states in the gap, which either side may hold.", "The slab's two sides differ, so its energy and stress are their means, and any pair of numbers is in the order of the terminations.", "The slab is bare and stoichiometric. A learned potential (PET-OMat) chose its cut and starting positions, from which r²SCAN relaxed it, with its middle held. A reconstruction may have been missed.", "The remaining notes are on the crystal's structure and ground state.", "The gap in r²SCAN is typically 20 to 30% too narrow, by our tests."], "caution": "The crystal's structure or ground state is in some doubt; see the notes after the results.", "structure": {"cell": {"a": 6.12, "b": 6.2, "c": 8.705, "alpha": 90.3, "beta": 90.54, "gamma": 89.92}, "sites": [["Ba", "2i", 0.0079, 0.5333, 0.75], ["Sr", "2i", 0.4875, 0.0401, 0.7519], ["La", "1a", 0, 0, 0], ["La", "1h", 0.5, 0.5, 0.5], ["Bi", "1b", 0, 0, 0.5], ["Bi", "1e", 0.5, 0.5, 0], ["O", "2i", 0.1003, 0.0134, 0.2669], ["O", "2i", 0.1987, 0.2705, 0.547], ["O", "2i", 0.2244, 0.303, 0.9627], ["O", "2i", 0.2728, 0.8033, 0.5547], ["O", "2i", 0.3138, 0.7807, 0.947], ["O", "2i", 0.4237, 0.5462, 0.234]], "relaxed_in": "r²SCAN", "starting_structure": "a calculated one from the Materials Project", "slab": {"atoms": 60, "thickness_A": 18.6, "surface_cell": {"a": 6.12, "b": 8.7, "gamma": 89.5}}}, "values": {"mean_surface_energy_J_per_m2": 0.98, "ionisation_energy_eV": [5.86, 5.99], "electron_affinity_eV": [3.27, 3.4], "ionisation_energy_hse06_eV": [6.51, 6.62], "electron_affinity_hse06_eV": [3.0, 3.11], "filled_surface_states_above_valence_top_eV": 0.5, "empty_surface_states_below_conduction_bottom_eV": 0.37, "mean_tensile_surface_stress_averaged_over_directions_N_per_m": 0.4, "outer_atoms_move_out_from_slab_middle_A": [{"O": -0.44}, {"O": -0.48}]}, "ground_state": {"method": "r²SCAN", "program": "dft", "energy_above_hull_meV_per_atom": 11, "magnetic_order": "none"}, "notes_on_the_results": {"notes": ["The cut breaks 5.6 Ba–O (2.89 to 2.95 Å), 5.6 Sr–O (2.62 to 2.94 Å), 3.8 Bi–O (2.11 to 2.13 Å) and 3.8 La–O (2.35 to 2.39 Å) bonds per nm², besides 1.9 Ba–O (3.46 Å) contacts, for the two new faces together.", "The values leave out spin–orbit coupling, which takes the crystal's gap from 2.59 to 2.58 eV, and can move both band edges.", "The remaining notes are on the crystal's structure and ground state.", "Learned potentials relaxed some other structures of this formula and put them higher, and DFT didn't calculate them, so one may still be lower."]}, "run_times": {"this_property": ["The learned potential PET-OMat, first guess at the structure, which DFT may not use (20 atoms): 9 s on 4 vCPUs (AMD EPYC).", "The learned potential PET-OMat, screening and relaxations of candidate slabs, 3 runs (at most 128 atoms): from 2.8 min (1 face) to 16 min (15 faces) on 16 vCPUs (AMD EPYC), summing to 22 min.", "r²SCAN relaxation in a fixed cell (80 atoms, 4 k-points, cell with vacuum, 9 steps): 65 s on 16 vCPUs (AMD EPYC).", "r²SCAN relaxation in a fixed cell, 2 runs (40 atoms, 9 k-points, cell with vacuum, 6 steps): 93 s to 2.4 min each on 4 vCPUs (Intel Xeon).", "r²SCAN single point, 5 runs: from 21 s (20 atoms, 48 k-points) to 90 s (80 atoms, 6 k-points, cell with vacuum) on 4 vCPUs, summing to 4.8 min.", "r²SCAN relaxation in a fixed cell, 7 runs (cell with vacuum): from 26 s (40 atoms, 6 k-points, 6 steps) to 1.8 min (120 atoms, 4 k-points, 9 steps) on 16 vCPUs (AMD EPYC), summing to 7.2 min.", "r²SCAN single point, 15 runs: from 6 s (20 atoms, 48 k-points) to 3.9 min (60 atoms, 63 k-points, cell with vacuum) on 16 vCPUs, summing to 14 min.", "r²SCAN single point, 3 runs (40 atoms, 4 k-points, cell with vacuum): 25 to 26 s each on 4 vCPUs (AMD EPYC), summing to 77 s.", "r²SCAN single point with band energies, 5 runs (cell with vacuum): from 65 s (60 atoms, 16 k-points, bands at 20 k-points) to 2.9 min (120 atoms, 6 k-points, bands at 17 k-points) on 16 vCPUs (AMD EPYC), summing to 8.8 min.", "r²SCAN single point with band energies, 2 runs (20 atoms, bands at 1 k-point): 12 s (24 k-points) and 23 s (36 k-points) on 4 vCPUs (AMD EPYC).", "HSE06 single point with band energies (20 atoms, 36 k-points, bands at 6 k-points): 39 s on 16 vCPUs (AMD EPYC).", "HSE06 single point, 5 runs (cell with vacuum): from 29 s (40 atoms, 4 k-points) to 99 s (80 atoms, 2 k-points) on 16 vCPUs, summing to 4.8 min.", "Together these used 16 vCPU-hours.", "These runs were for 5 cuts of its faces together."]}}